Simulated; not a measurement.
{"formula": "Ca2CuFeO3S", "space_group": "P4/nmm", "property": "electronic permittivity and Born charges", "method": {"name": "HSE06 perturbation theory, with the ions held, on the structure from r²SCAN, in its magnetic order and averaged over that order's domains", "program": "dft", "known_error": "In our tests of HSE06 on 15 magnetic insulators, beside four in which it gave no value or didn't finish, the electronic permittivity was typically 6% from the measured one, and no crystal's mean error was much over 10%, except in two compounds of Eu, whose values were 20 and 51% too high."}, "notes": ["The indices and the reflectance, at normal incidence, hold well below the gap and above the vibrations, and the polarisability is by Clausius and Mossotti's relation. A single permittivity is a mean over directions, and the single index and the reflectance follow from the mean electronic permittivity. The principal indices are listed lowest first, and the birefringence is their spread.", "Tensors have x along a and y in the plane of a and b, and a Born tensor is that of the atom at its site's listed position, with a row for each direction of the field. An element's sites are numbered in the structure's order.", "The structure's stability wasn't tested in HSE06.", "The remaining notes are on the crystal's structure and ground state.", "r²SCAN can choose the wrong magnetic order, or give one to a crystal that really has none."], "caution": "Some of these results are doubtful; see the notes after them.", "values": {"electronic_permittivity": 5.09, "refractive_index": 2.26, "principal_refractive_indices": [2.184, 2.291, 2.291], "birefringence": 0.107, "reflectance_below_the_gap": 0.149, "electronic_polarisability_Å3_per_formula_unit": 14.9, "electronic_permittivity_tensor": [[5.25, 0, 0], [0, 5.25, 0], [0, 0, 4.77]], "born_charges_e": [{"site": "Ca1", "mean": 2.6, "tensor": [[2.55, 0, 0], [0, 2.55, 0], [0, 0, 2.69]]}, {"site": "Ca2", "mean": 2.58, "tensor": [[2.31, 0, 0], [0, 2.31, 0], [0, 0, 3.13]]}, {"site": "Cu", "mean": 0.76, "tensor": [[0.92, 0, 0], [0, 0.92, 0], [0, 0, 0.44]]}, {"site": "Fe", "mean": 3.73, "tensor": [[3.94, 0, 0], [0, 3.94, 0], [0, 0, 3.29]]}, {"site": "O1", "mean": -2.43, "tensor": [[-1.79, 0, 0], [0, -1.79, 0], [0, 0, -3.7]]}, {"site": "O2", "mean": -2.62, "tensor": [[-2.07, 0, 0], [0, -3.71, 0], [0, 0, -2.08]]}, {"site": "S", "mean": -2.01, "tensor": [[-2.16, 0, 0], [0, -2.16, 0], [0, 0, -1.69]]}]}, "structure": {"origin_choice": 2, "cell": {"a": 3.8, "c": 14.951}, "sites": [["Ca", "2c", 0.25, 0.25, 0.1894], ["Ca", "2c", 0.25, 0.25, 0.4137], ["Cu", "2a", 0.75, 0.25, 0], ["Fe", "2c", 0.25, 0.25, 0.6893], ["O", "2c", 0.25, 0.25, 0.5629], ["O", "4f", 0.75, 0.25, 0.2877], ["S", "2c", 0.25, 0.25, 0.9027]], "relaxed_in": "r²SCAN", "starting_structure": "a calculated one from the Materials Project"}, "ground_state": {"method": "r²SCAN", "program": "dft", "energy_above_hull_meV_per_atom": 15, "magnetic_order": "antiferromagnetic"}, "notes_on_the_results": {"notes": ["Those differ slightly, which adds to the error of any difference between the runs, and can by itself fail a check.", "The field's first k-mesh was too coarse, so HSE06's response is from a finer one.", "Where the gap without exact exchange is narrow or closed, as it is here, HSE06's electronic permittivity can be far off.", "The remaining notes are on the crystal's structure and ground state.", "Without a U, the gap in r²SCAN of a compound with moments on an open d shell can be several times too narrow."]}, "run_times": {"this_property": ["HSE06 single point (32 atoms, 16 k-points, spin-polarised): 82 s on 16 vCPUs (AMD EPYC).", "HSE06 DFPT permittivity and Born charges with their ground state (32 atoms, 16 k-points, spin-polarised): 39 min on 32 vCPUs (AMD EPYC).", "PBEsol+U single point (32 atoms, 32 k-points, spin-polarised): 52 s on 4 vCPUs (AMD EPYC).", "PBEsol+U single point (32 atoms, 100 k-points, spin-polarised): 31 s on 16 vCPUs (AMD EPYC).", "PBEsol+U single point with band energies, 2 runs (32 atoms, 100 k-points, spin-polarised): 32 s (bands at 8 k-points) and 43 s (bands at 38 k-points) on 16 vCPUs (AMD EPYC).", "HSE06 DFPT permittivity and Born charges with their ground state (32 atoms, 147 k-points, further k-points of its own for the field's response, spin-polarised): 90 min on 32 vCPUs (Intel Xeon).", "Together these used 69 vCPU-hours."]}}